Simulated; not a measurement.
{"material": "amorphous N₃₆B₃₅Si₂₉ at 2.561 g/cm³", "nominal_atomic_percent": {"B": 35.0, "N": 36.0, "Si": 29.0}, "how_its_cells_were_made": "Learned potentials (NEPs) cooled 6 melts of about 100 atoms (starting temperature 3600 to 3900 K) at 7.8 to 34 K/ps, at the stated density. Of several coolings of each, the amorphous one of lowest energy was annealed by the learned potential PET-MAD. The amorphous ones were 3 from NEP89 and 1 from the NEP fitted to PBEsol. VASP, in r²SCAN+rVV10 without spin, then relaxed each glass's atoms at 0 K. Springs hindered gas molecules from forming while it was hot. The density is an input. So fast a quench leaves far more dangling bonds than a real film has, and the composition may really crystallise or unmix.", "cells": 4, "density": {"method": "It's an input.", "g_per_cm3": 2.56}, "pressure": {"method": "The static pressure at that density, in r²SCAN+rVV10 by our DFT code.", "known_error": "It was within 1.5 GPa of VASP's in 19 films. It depends on the quench, and isn't a prediction of a deposited film's stress.", "gpa": 4.3}, "thermal_conductivity": {"method": "Calculated by the harmonic theory of Allen and Feldman, in r²SCAN+rVV10 without spin, by our plane-wave PAW DFT code. That relaxed each cell's atoms again at its volume, to 0.003 eV/Å, and found its force constants by perturbation theory, at 500 eV and the k-point (¼, ¼, ¼). They were interpolated to 4×4×4 wavevectors. The long-ranged forces of the Born charges are left out in every cell, where the filled and empty levels at that k-point, which may be a defect's, lie within 0.5 eV, and the levels there are smeared by 0.05 eV. A mode's diffusivity sums its couplings to the others by the heat flux, and we gave that sum's delta function a Gaussian's standard deviation of 1.8 to 1.9 meV, which is four spacings of the lower half of the modes. The modes have Bose–Einstein statistics, and the structure is frozen at every temperature. Anharmonicity, the long free paths of sound waves, any electrons' heat and a film's interfaces are left out.", "known_error": "It failed its check, and can read far too low. For 17 films of silicon nitride, silicon and carbon at room temperature, it gave a median 0.7 of the measured value, and 0.4 to 1.0 for eight in ten. It told them apart no better than one constant does. Hydrogenated silicon came out at a third of the measured value, and a bulk diamond-like carbon at under a tenth. Three carbon films read 0.8 to 1.5 at room temperature, and 0.4 to 0.9 at 100 K.", "numerical_tests": "In tests on ten networks' cells, more k-points moved the value at 300 K by 1% or less, and the Born charges' forces by up to 3%. Twice the atoms raised silicon's by 11%. VASP's force constants, with our own sum, agreed within about 1% in one cell.", "cautions": ["Some of these results are doubtful; see the notes after them."], "at_300_k_w_per_m_k": 1.11, "its_standard_error_over_the_cells": 0.03, "by_cell_at_300_k_w_per_m_k": {"1": 1.18, "2": 1.05, "3": 1.11, "4": 1.1}, "thermal_diffusivity_at_300_k_mm2_per_s": 0.549, "by_temperature_w_per_m_k": {"100 K": 0.427, "150 K": 0.667, "200 K": 0.856, "250 K": 1.0, "300 K": 1.11, "400 K": 1.26, "500 K": 1.36, "600 K": 1.42}, "notes_on_the_results": {"cautions": ["In cell 3, some interpolated modes away from Γ are imaginary, and are left out.", "In cells 1 and 3, halving or doubling the Gaussian changes the value at 100 K by 12 to 21%."]}}, "minimum_thermal_conductivity": {"method": "Cahill and Pohl's formula, for comparison, with the speeds of sound from Voigt's averages of VASP's r²SCAN+rVV10 elastic constants. For those a learned potential proposed how the ions follow a strain.", "known_error": "For 17 films, the value at 300 K was a median 0.75 of the measured one, and 0.55 to 1.5 for eight in ten. It told them apart no better than one constant does.", "longitudinal_and_transverse_speeds_km_per_s": [9.37, 5.26], "at_300_k_w_per_m_k": 1.5, "at_high_temperature_w_per_m_k": 2.2}, "thermodynamics": {"method": "Our harmonic sums over the same r²SCAN+rVV10 modes of our DFT code, at constant volume.", "known_error": "They weren't checked against measurements. They leave out anharmonicity, expansion, the glass transition and the configurational entropy.", "heat_capacity_j_per_g_k": {"100 K": 0.222, "150 K": 0.391, "200 K": 0.545, "250 K": 0.677, "300 K": 0.791, "400 K": 0.967, "500 K": 1.09, "600 K": 1.18}, "vibrational_entropy_at_300_k_j_per_k_and_mole_of_atoms": 10.9, "zero_point_energy_mev_per_atom": 118.0}, "vibrations": {"method": "Our sums over the same harmonic r²SCAN+rVV10 modes and Allen–Feldman diffusivities of our DFT code, with the cells pooled. A participation ratio is 1 where all atoms share a mode's energy equally.", "known_error": "They weren't checked against measurements. In four cells of various glasses, VASP's wavenumbers agreed within about 5 cm⁻¹ (root mean square). So small a cell describes the lowest band poorly, and overstates a localised mode's participation ratio.", "columns": ["per cent of the modes", "their mean diffusivity in mm²/s", "per cent of the conductivity at 300 K", "their mean participation ratio at Γ"], "by_wavenumber_per_cm": {"0 to 100": [1.9, 1.442, 9.1, 0.16], "100 to 200": [9.4, 0.724, 22.0, 0.3], "200 to 300": [10.7, 0.651, 20.9, 0.4], "300 to 400": [11.4, 0.555, 17.0, 0.39], "400 to 500": [10.9, 0.465, 11.8, 0.39], "500 to 600": [10.2, 0.399, 7.9, 0.34], "600 to 700": [8.6, 0.393, 5.4, 0.33], "700 to 800": [6.0, 0.331, 2.5, 0.29], "800 to 900": [4.8, 0.273, 1.3, 0.2], "900 to 1000": [4.9, 0.208, 0.8, 0.2], "1000 to 1100": [4.3, 0.201, 0.5, 0.19], "1100 to 1200": [4.9, 0.119, 0.2, 0.17], "1200 to 1300": [5.6, 0.143, 0.2, 0.18], "1300 to 1400": [4.6, 0.15, 0.2, 0.16], "1400 to 1500": [1.6, 0.074, 0.0, 0.11], "1500 to 1600": [0.3, 0.005, 0.0, 0.04]}}, "notes_on_the_results": {"remarks": ["2 of the 6 melts ended with crystallites or stacked layers, and are left out."]}, "run_times": ["r²SCAN+rVV10 relaxation, perturbation theory and Allen–Feldman sums in our DFT code, 4 runs (99 to 101 atoms): 426 to 475 s each on 16 vCPUs (AMD EPYC)."]}